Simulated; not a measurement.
{"formula": "RbPb2Br5", "space_group": "I4/mcm", "property": "an insulator's quasiparticle gap, as photoemission measures it", "method": {"name": "a repeat of G₀W₀, starting from the crystal as relaxed in r²SCAN+rVV10", "program": "VASP 6.6.1", "settings": {"start": "r²SCAN"}, "as_run": ["G₀W₀ was repeated only on a coarser k-mesh and with the smaller bases, with no estimate of the repeat's own error. The corrections for finer meshes and for the largest basis are our DFT code's in both results, and are unchecked."], "by_quantity": ["band gap, least direct gap: G₀W₀ from r²SCAN"], "the_first_calculation_in_general": "One step of many-body perturbation theory corrects a starting functional's band edges for screened exchange and correlation. Excitons, phonons and spin–orbit coupling, which usually lower absorption edges, are left out. Started from r²SCAN it averaged 0.1 eV above 24 simple solids' measured gaps, and started from HSE06 0.3, scattering by 0.2. From r²SCAN, shallow filled d levels left gaps too narrow, by 1.4 eV in CuCl and 0.5 in ZnO, probably partly because our basis is incomplete. Our DFT code calculates the quasiparticle levels. Our own scripts extrapolate them in plane waves and k-points, interpolate the corrections onto the crystal's denser bands, and for heavy atoms may estimate spin–orbit coupling from its effect in r²SCAN."}, "notes": ["VASP repeated G₀W₀ from r²SCAN on the ground state's structure, with its own PAW files, on 1 k-point. A band edge lies off that mesh, so the two codes are taken to differ there as they do on it. VASP also repeated the runs that extrapolate the basis, up to a cutoff of 165 eV in the screening, on a coarse mesh. The corrections for finer meshes and higher cutoffs are our DFT code's."], "caution": "Some of these results are doubtful; see the notes after them.", "values": {"band_gap_by_G₀W₀_from_r²SCAN_in_eV": 4.77, "least_direct_gap_by_G₀W₀_from_r²SCAN_in_eV": 4.91, "excess_of_the_least_direct_gap_over_the_band_gap_by_G₀W₀_from_r²SCAN_in_eV": 0.15}, "structure": {"cell": {"a": 8.394, "c": 14.41}, "sites": [["Rb", "4a", 0, 0, 0.25], ["Pb", "8h", 0.1633, 0.6633, 0], ["Br", "4c", 0, 0, 0], ["Br", "16l", 0.1549, 0.6549, 0.3629]], "relaxed_in": "r²SCAN+rVV10", "starting_structure": "a measured one from the Crystallography Open Database"}, "notes_on_the_results": {"notes": ["Band gap by G₀W₀: 4.77 eV with VASP's runs in place of those of our DFT code, against 4.73 from our DFT code alone. The least direct gap is 4.91 eV, against 4.88.", "G₀W₀ was repeated only on a coarser k-mesh and with the smaller bases, with no estimate of the repeat's own error. The corrections for finer meshes and for the largest basis are our DFT code's in both results, and are unchecked."]}, "run_times": {"this_calculation": ["VASP, G₀W₀@r²SCAN quasiparticle energies with their ground state, 2 runs (16 atoms, 1 k-point): 13 min (1,424 bands, 105 eV screening cutoff) and 13 min (1,328 bands, 100 eV screening cutoff) on 16 vCPUs (Intel Xeon).", "VASP, G₀W₀@r²SCAN quasiparticle energies with their ground state (16 atoms, 1 k-point, 2,640 bands, 165 eV screening cutoff): 17 min on 60 vCPUs (Intel Xeon).", "Together these used 24 vCPU-hours."]}}